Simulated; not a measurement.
{"material": "amorphous Ge₃₂S₆₈", "family": "chalcogenide glasses", "design": {"Ge": 32, "As": 0, "Sb": 0, "Si": 0, "Ga": 0, "chalcogens": {"S": 100}}, "nominal_atomic_percent": {"Ge": 32, "S": 68.0}, "method": "A learned potential (a NEP fitted to r²SCAN-D3) cooled 16 melts of about 400 atoms from 1400 K at 0.5 K/ps in LAMMPS. The melts were cooled under 0.1 GPa, which was then released. The densities and neighbours are the potential's, at 300 K, over the 16 that stayed amorphous. The mean coordination counts an atom's neighbours, which lie within 1.18 times the sum of the covalent radii. The neighbours are counted in the same way. The rest are means over small cells, which the potential quenched faster. r²SCAN-D3 in the DFT code relaxed the atoms without spin, in a cell whose volume the potential had set, and HSE06 was run on the result. A gap lies between a cell's highest filled and lowest empty levels at Γ. The gap without tail states leaves about four orbitals per hundred atoms out of each band. The formation energy is from the elements' crystals, with no correction. The quench is many orders of magnitude faster than any real melt's, and the glass has no hydrogen or pores, so a deposited film may be denser or lighter. This composition may crystallise or unmix when it is really melted. In tests r²SCAN-D3 lowered the potential's resting cells by 20 to 75 meV/atom, so the potential's structures are approximate.", "check_against_measurements": {"summary": "This method's density was compared with 44 bulk chalcogenide glasses. It was 5% low on average and 12% low at worst, and a change between any two was off by 4.4% (root mean square). Between like glasses of one series it did no better than keeping the volume of an atom constant. The error follows the composition, for a reason that is unchecked. Ge–As–Se glasses with at most 25% Ge and at least 60% Se were 6 to 10% too light and GeS₂ 12%, while selenides with 33 to 40% Ge were within 2%, glasses with Ga within about 3%, and tellurides 0 to 5% too light. The number density is the same quantity over the known mean mass, so it has the same errors. No deposited film was compared, and nor was any gap, formation energy or coordination number.", "properties": {"density": {"bar": "met", "least_change_taken_as_resolved": "13%"}, "number density": {"bar": "met", "least_change_taken_as_resolved": "13%"}}}, "density_g_per_cm3": {"mean": 2.386, "standard_error": 0.02}, "atoms_per_nm3": {"mean": 31.906, "standard_error": 0.264}, "mean_coordination": {"mean": 2.652, "standard_error": 0.002}, "formation_energy_ev_per_atom": {"mean": -0.266, "standard_error": 0.002}, "r2scan_gap_ev": {"mean": 0.943, "standard_error": 0.161}, "r2scan_gap_without_tail_states_ev": {"mean": 2.285, "standard_error": 0.045}, "hse06_gap_ev": {"mean": 1.504, "standard_error": 0.164}, "hse06_gap_without_tail_states_ev": {"mean": 2.993, "standard_error": 0.054}, "each_glass_density_g_per_cm3": [2.345, 2.412, 2.367, 2.278, 2.424, 2.484, 2.417, 2.399, 2.402, 2.234, 2.354, 2.286, 2.502, 2.525, 2.367, 2.387], "neighbours": {"Ge": {"Ge": {"number": 0.058, "distance_angstrom": 2.764}, "S": {"number": 3.97, "distance_angstrom": 2.244}}, "S": {"Ge": {"number": 1.868, "distance_angstrom": 2.244}, "S": {"number": 0.136, "distance_angstrom": 2.059}}}, "small_cells": {"asked": 6, "relaxed": 6, "with_hse06": 6, "whose_relaxation_ended_early": 0, "with_crystalline_order": 0}, "run_times": ["a learned potential's quench at 0.5 K/ps in LAMMPS, 4 melts to a run, 4 runs (400 atoms): 4,711 to 4,988 s each on 4 vCPUs (Intel Xeon).", "a learned potential's quench of 6 small cells in LAMMPS (81 atoms): 354 s on 4 vCPUs (AMD EPYC).", "r²SCAN-D3 relaxation, 6 runs (79 to 81 atoms): 91 to 271 s each on 16 vCPUs (AMD EPYC).", "r²SCAN-D3 single point, 6 runs (79 to 81 atoms): 7 to 11 s each on 16 vCPUs (AMD EPYC, Intel Xeon).", "HSE06 single point, 6 runs (79 to 81 atoms): 18 to 64 s each on 16 vCPUs (AMD EPYC, Intel Xeon)."]}